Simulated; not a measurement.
{"formula": "C10H11N3O2", "space_group": "P-1", "property": "Bader charges", "method": {"name": "r²SCAN+rVV10, with Bader's analysis of the density", "program": "our DFT code", "known_error": "In our tests on over 100 crystals, our DFT code's and VASP's mean charges of an element differed by 0.01 e in the median, and by about 0.3 e at most, in perchlorates, where our DFT code's match a calculation with all the electrons."}, "notes": ["Sites are numbered by element in the order of the structure's list, and are given only where an element's atoms differ by 0.05 e or more.", "A Bader charge is not an oxidation state: in a salt it's usually smaller, and in an alloy it also counts how the atoms share the space.", "Our own script averages the atoms' charges, and gives any maximum of the density on a bond between two like atoms of a non-metal or metalloid to those atoms."], "caution": "The crystal's structure or ground state is in some doubt; see the notes after the results.", "values": {"mean_charges_e": {"C": 0.23, "H": 0.09, "O": -0.52, "N": -0.77}, "charges_of_unlike_sites_e": {"C1": 0.92, "C2": 0.11, "C3": -0.01, "C4": 0.02, "C5": -0.01, "C6": 0.3, "C7": 0.59, "C8": 0.36, "C9": 0.04, "C10": 0.0, "H1": 0.11, "H2": 0.16, "H3": 0.12, "H4": 0.04, "H5": 0.01, "H6": 0.0, "H7": 0.49, "H8": 0.06, "H9": 0.02, "H10": 0.01, "H11": 0.01, "N1": -1.3, "N2": 0.29, "N3": -1.29}, "mean_basin_volumes_Å3": {"C": 9.3, "H": 6.3, "O": 16.4, "N": 14.0}}, "structure": {"cell": {"a": 7.321, "b": 7.83, "c": 8.922, "alpha": 109.65, "beta": 94.86, "gamma": 90.68}, "sites": [["C", "2i", -0.0075, 0.1988, 0.4276], ["C", "2i", 0.0815, 0.1749, 0.2875], ["C", "2i", 0.1047, 0.3226, 0.2324], ["C", "2i", 0.1443, 0.007, 0.2023], ["C", "2i", 0.1846, 0.3, 0.0944], ["C", "2i", 0.2256, 0.9832, 0.0616], ["C", "2i", 0.2462, 0.129, 0.0006], ["C", "2i", 0.3318, 0.2579, 0.7978], ["C", "2i", 0.4153, 0.1874, 0.6398], ["C", "2i", 0.4509, 0.3383, 0.5733], ["H", "2i", 0.0588, 0.4552, 0.2998], ["H", "2i", 0.1291, 0.8924, 0.2429], ["H", "2i", 0.2005, 0.4146, 0.0543], ["H", "2i", 0.1954, 0.3088, 0.7808], ["H", "2i", 0.3237, 0.0798, 0.5556], ["H", "2i", 0.3263, 0.4104, 0.5623], ["H", "2i", 0.3527, -0.0143, 0.7991], ["H", "2i", 0.4166, 0.3712, 0.8821], ["H", "2i", 0.447, 0.562, 0.3479], ["H", "2i", 0.4551, 0.8746, 0.3422], ["H", "2i", 0.4981, 0.7145, 0.5444], ["O", "2i", 0.2616, 0.6854, 0.0392], ["O", "2i", 0.347, 0.7722, 0.8488], ["N", "2i", 0.0813, 0.7786, 0.4577], ["N", "2i", 0.2814, 0.8039, 0.9791], ["N", "2i", 0.3172, 0.112, 0.8636]], "relaxed_in": "r²SCAN+rVV10", "starting_structure": "a measured one from the Crystallography Open Database"}, "ground_state": {"method": "r²SCAN+rVV10", "program": "our DFT code", "energy_above_hull_meV_per_atom": 319, "magnetic_order": "none"}, "notes_on_the_results": {"notes": ["The remaining notes are on the crystal's structure and ground state.", "Its volume ends 9% smaller than in the measured structure from which it began. The calculation leaves out thermal and zero-point expansion.", "In our tests on crystals of molecules, so narrow a gap in r²SCAN+rVV10 was typically 25 to 40% narrower than HSE06's, which may itself be too narrow."]}, "run_times": {"this_property": ["Our DFT code, r²SCAN+rVV10 single point with Bader charges (52 atoms, 96 k-points): 27 s on 16 vCPUs (AMD EPYC)."]}}